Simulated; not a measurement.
{"capacitor": "A film of wurtzite Al₀.₇₅Sc₀.₂₅N (0001), 8 cation planes thick, at the polar bulk's lattice, between Hf(0001) electrodes", "model": "It's a periodic stack at 0 K, which starts as one domain with abrupt, coherent interfaces, though the search may move their outermost anions. One slab of the electrode joins the film's top to the next image's bottom, which shorts the capacitor. The cell's area is 35.9 Å², each plane has 4 of the film's cations, and the electrodes are strained onto it. The alloy is one ordered arrangement, with the same composition in every layer, and its rarer cations in zigzag chains of neighbours across the film, so its gap can differ from a random alloy's. Unless a change is named, the film starts stoichiometric, in whole bilayers. Polarisation is counted from the flat, layered form's, so it points to the metal-polar face.", "method": "Plane-wave PAW DFT in VASP 6.6.1 at 520 eV, with 4 irreducible k-points, Gaussian smearing of 0.15 eV and no spin. For each face the learned potential PET-MAD proposed structures, from a basin-hopping search of the registry and the outermost atoms' places, at one orientation of the electrode. Where it found several low ones, they were ranked by three DFT steps each, in a film of 6 cation planes whose middle was held as in the bulk. The whole stack's atoms and its third cell vector were then relaxed in r²SCAN+rVV10, with PET-MAD proposing the steps. Every other method is a single point on that structure. A barrier is the distance from the Fermi level to the film's band edge, extrapolated to its outermost cations along the straight line of the electrostatic potential at its middle's atoms, whose slope is the field. In a polar (001) fluorite that line is fitted with a tail from each face, which falls to 31% a plane, so its field is the one that the middle would have without the faces' distortions. r²SCAN+rVV10's edges are those of a crystal that repeats the film's middle, on a Γ-centred mesh and without spin–orbit coupling. Each other method's edges are those, moved by its difference from r²SCAN+rVV10 in the bulk. r²SCAN+rVV10, PBEsol, LDA and RPBE, whose gaps are too small, are each self-consistent in the whole stack, as is TASK, whose gap is wider. The values with HSE06's edges keep r²SCAN+rVV10's potential and Fermi level in the stack. The polarisation is the Berry phase of the crystal that repeats the middle, and the displacement field adds the electrons' response to the film's field, by PBEsol's optical permittivity. A layer's offset is null where it lacks a fifth or more of the bulk's anions. A contact is a pair within 1.2 times the sum of its covalent radii, and isn't a bond where anions lie between two metals.", "known_errors": "These ideal interfaces miss our marks against measured ones, which are rough, oxidised and full of defects. Our 52 barriers with HSE06's edges are a mean of 0.6 eV (28%) off, counting three that we couldn't calculate as wholly wrong, and their changes between electrodes 0.47 eV (94%), with 71% of signs right. In GaN the Fermi level always came out too near the valence band, by up to 1.2 eV. In our own tests, HSE06 in the whole stack differed from its edges alone by a mean of 0.15 eV, and by up to 0.7 (25%). An electrode twice as thick moved two stacks' barriers by up to 0.07 eV (3%), and Quantum ESPRESSO matched VASP's PBEsol barriers to a mean of 0.01 eV (under 1%). The barriers' changes on switching also miss our mark. Eight are a mean of 0.7 eV (130%) from measured ones, which is worse than guessing no change. SrRuO₃'s screening length on BaTiO₃ is 2.1 and 3.4 times two measured ones. An electrode twice as thick moved two stacks' changes by 0.05 eV (14 and 10%). Faces of nearly the same energy can have very different barriers, and the search can miss a lower one. Between HfO₂, Hf₀.₅Zr₀.₅O₂ and ZrO₂ on one electrode, beyond the usual shift between those films, 30% of the barriers differed by over 0.25 eV (14% of their mean), and the worst by 2.5 eV, which can reverse the change on switching. So such a difference may come from the face that was found, and not from the film or electrode.", "numerical_checks": "The relaxation took 7 DFT points, and left a largest force of 0.032 eV/Å. A single point with spin ended with moments of up to 0.11 µB, on Sc, and an energy 0.017 eV a cell lower. A finer k-mesh moves PBEsol's barriers by up to 0.002 eV (0.1% of its gap), and the voltage across the film from 0.714 to 0.716 V (by 0%). Spin moves r²SCAN+rVV10's barriers by up to 0.004 eV (0.1% of its gap), and the voltage across the film from 0.803 to 0.805 V (by 0%).", "doubts": ["Some of these results are doubtful; see the notes after them."], "the_film's_bulk": {"lattice": "stress-free", "atoms_in_its_cell": 16, "that_cell's_r²SCAN+rVV10_edges_A": [6.427, 6.459, 4.997], "angles_deg": [90.0, 90.0, 120.2], "gaps_eV": {"r²SCAN+rVV10": 4.12, "PBEsol": 3.58, "LDA": 3.53, "RPBE": 3.74, "TASK": 4.78, "HSE06": 5.05}, "the_polar_phase's_r²SCAN+rVV10_polarisation_across_the_film_uC_per_cm2": 117.3, "its_PBEsol_optical_permittivity": 5.38}, "the_electrodes": {"crystal": "hcp Hf", "face": "Hf(0001)", "r²SCAN+rVV10_bulk_a_b_c_A": [3.184, 3.184, 5.018], "principal_strains_to_fit_the_film_percent": [1.4, 0.8], "atomic_planes": 4, "atoms_in_its_first_plane": {"Hf": 4}}, "on_switching": {"about": "The downward state is the upward one inverted. Each polarity has its own lowest interfaces, so these include any change in their bonding or registry, which a real electrode may not follow. The effective screening length is ε₀ times the barrier's change over the displacement field's, and is negative where that bonding outweighs the imperfect screening.", "either_electrode": {"electron_barrier_with_the_polarisation_pointing_away_less_towards_it_eV": {"r²SCAN+rVV10": -0.8, "PBEsol": -0.71, "LDA": -0.69, "RPBE": -0.73, "TASK": -0.87, "the_methods_agree_in_sign": "yes", "PBEsol_on_a_finer_k-mesh": -0.72, "r²SCAN+rVV10_with_spin": -0.81}, "r²SCAN+rVV10_effective_screening_length_A": -0.029}}, "polarised_upwards": {"outcome": "It stays polar, with 102% of the bulk's polarisation across its middle.", "between_the_outermost_cation_planes_A": 17.56, "barriers_at_the_bottom_and_top_eV": {"HSE06's edges on r²SCAN+rVV10's line-up": {"for_electrons": [1.37, 2.17], "for_holes": [3.73, 2.92]}, "r²SCAN+rVV10": {"for_electrons": [1.03, 1.84], "for_holes": [3.13, 2.33]}, "PBEsol": {"for_electrons": [0.79, 1.51], "for_holes": [2.83, 2.12]}, "LDA": {"for_electrons": [0.75, 1.44], "for_holes": [2.83, 2.14]}, "RPBE": {"for_electrons": [0.9, 1.64], "for_holes": [2.88, 2.14]}, "TASK": {"for_electrons": [1.32, 2.19], "for_holes": [3.51, 2.64]}, "PBEsol_on_a_finer_k-mesh": {"for_electrons": [0.79, 1.51], "for_holes": [2.84, 2.12]}, "r²SCAN+rVV10_with_spin": {"for_electrons": [1.03, 1.83], "for_holes": [3.14, 2.33]}}, "upward_field_in_the_film_MV_per_cm": {"r²SCAN+rVV10": 4.6, "PBEsol": 4.1, "LDA": 3.9, "RPBE": 4.2, "TASK": 5.0}, "r²SCAN+rVV10_in_the_middle": {"upward_polarisation_of_its_structure_at_no_field_uC_per_cm2": 120.2, "upward_displacement_field_uC_per_cm2": 122.3, "strain_across_the_film_percent": 0.3}, "r²SCAN+rVV10_cation_planes_from_the_bottom": {"height_A": [0.0, 2.51, 5.02, 7.52, 10.03, 12.54, 15.05, 17.56], "cations'_offset_above_their_layer's_anions_A": [2.17, 0.57, 0.56, 0.56, 0.57, 0.57, 0.57, 0.57], "that_offset_in_the_bulk_A": [0.55, 0.55, 0.55, 0.55, 0.55, 0.55, 0.55, 0.55], "states_at_the_Fermi_level_per_eV_and_cation": [0.17, 0.035, 0.0038, 0.00073, 0.00032, 0.0015, 0.0078, 0.044], "cations'_mean_Bader_charge_e": [1.15, 2.24, 2.26, 2.26, 2.26, 2.26, 2.26, 1.55]}, "r²SCAN+rVV10_interfaces": {"bottom": {"outermost_cations_to_the_electrode's_first_plane_A": 2.28, "that_plane's_buckling_A": 0.05, "outermost_non-metals'_heights_beyond_those_cations_A": {"N": [0.78, 0.8, 3.53, 3.56]}, "contacts_from_the_film_to_the_electrode": [{"pair": "N–Hf", "per_nm2": 50.2, "shortest_and_mean_A": [2.18, 2.28]}, {"pair": "Al–Hf", "per_nm2": 25.1, "shortest_and_mean_A": [2.85, 2.93]}, {"pair": "Sc–Hf", "per_nm2": 8.4, "shortest_and_mean_A": [2.96, 3.0]}], "this_face_has_reacted": "The electrode took 2 of the film's N in each cell, against 4 of its cations in a plane.", "Bader_charge_of_the_electrode's_nearer_half_e_per_nm2": 16.88, "outermost_non-metals'_mean_Bader_charges_e": {"N": -2.09}, "search": "Of 192 structures relaxed on PET-MAD, no other was distinct and low enough to try in DFT."}, "top": {"outermost_cations_to_the_electrode's_first_plane_A": 2.43, "that_plane's_buckling_A": 0.18, "outermost_non-metals'_heights_beyond_those_cations_A": {"N": [-0.66, -0.65, -0.58, -0.37]}, "contacts_from_the_film_to_the_electrode": [{"pair": "N–Hf", "per_nm2": 5.6, "shortest_and_mean_A": [2.7, 2.82]}, {"pair": "Al–Hf", "per_nm2": 25.1, "shortest_and_mean_A": [2.95, 3.01]}, {"pair": "Sc–Hf", "per_nm2": 8.4, "shortest_and_mean_A": [3.16, 3.2]}], "Bader_charge_of_the_electrode's_nearer_half_e_per_nm2": 2.06, "outermost_non-metals'_mean_Bader_charges_e": {"N": -2.28}, "search": "PET-MAD relaxed 192 structures, and DFT tried 2. In J/m² over the chosen one they had 0.00, 0.08 in r²SCAN+rVV10, roughly, and 0.00, 0.23 on PET-MAD."}}, "r²SCAN+rVV10_structure": {"formula": "Sc8N32Al24Hf16", "cell_A": [[6.427, 0.0, 0.0], [-3.246, 5.584, 0.0], [1.733, -0.849, 29.813]], "atoms_x_y_z_A": "Hf 3.09 3.70 -4.86; Hf -0.08 3.71 -4.83; Hf 4.73 0.85 -4.81; Hf 1.54 0.85 -4.76; N 3.09 5.55 -3.56; N -0.09 5.54 -3.53; Hf -1.73 4.59 -2.31; Hf -0.10 1.84 -2.29; Hf 1.56 4.67 -2.27; Hf 3.11 1.81 -2.26; N 4.67 0.90 -0.80; N 3.15 3.65 -0.78; Al -1.61 2.80 -0.07; Al 1.53 2.73 -0.02; Al 3.10 0.01 0.01; Sc 0.07 0.07 0.08; N -1.60 2.81 1.86; N 1.62 2.99 1.86; N 0.13 5.54 1.88; N 6.41 0.01 2.19; Al 0.02 3.76 2.48; Al 3.22 3.74 2.52; Sc 1.73 1.03 2.53; Al 4.83 0.97 2.53; N 4.70 1.03 4.39; N 3.21 3.59 4.39; N -0.01 3.74 4.40; N 1.71 1.01 4.63; Sc 3.15 5.58 4.96; Al -1.62 2.81 5.02; Al 3.26 0.01 5.04; Al 1.61 2.85 5.04; N 0.11 5.53 6.91; N 1.61 2.97 6.91; N -1.59 2.82 6.93; N 3.12 5.56 7.08; Sc 1.67 0.99 7.47; Al 0.01 3.76 7.53; Al 4.82 0.97 7.54; Al 3.21 3.73 7.54; N 4.72 1.03 9.41; N 3.22 3.61 9.41; N -0.01 3.74 9.44; N 1.70 1.00 9.59; Sc 3.15 5.58 10.00; Al -1.62 2.81 10.02; Al 3.25 0.02 10.04; Al 1.61 2.84 10.04; N 0.10 5.55 11.92; N 1.61 2.95 11.92; N -1.59 2.82 11.93; N 3.12 5.56 12.10; Al 0.01 3.76 12.52; Sc 1.67 0.98 12.54; Al 3.22 3.73 12.54; Al 4.82 0.97 12.55; N 4.72 1.03 14.42; N 3.22 3.61 14.42; N -0.01 3.74 14.43; N 1.68 0.99 14.66; Al 3.26 0.01 15.04; Al 1.61 2.85 15.04; Al -1.61 2.81 15.05; Sc 3.12 5.56 15.07; N 0.15 5.54 16.90; N 1.64 2.99 16.90; N -1.57 2.83 16.98; N 3.14 5.57 17.19; Sc 1.72 1.01 17.42; Al 0.06 3.78 17.58; Al 4.82 0.97 17.61; Al 3.22 3.73 17.61; Hf 0.01 0.02 19.89; Hf -1.58 2.82 19.92; Hf 1.64 2.86 20.06; Hf 3.29 0.02 20.07; Hf 3.27 3.77 22.45; Hf 1.65 0.96 22.46; Hf 4.88 0.98 22.46; Hf 0.01 3.76 22.48"}}, "notes_on_the_results": {"doubts": ["In this stack, the bottom face reacted in the search and isn't abrupt, as the electrode took 2 of the film's N in each cell, against 4 of its cations in a plane."]}, "run_times": ["r²SCAN+rVV10 relaxation of the film's bulk crystal in VASP (16 atoms): 2,029 s on 32 vCPUs (AMD EPYC).", "r²SCAN+rVV10, PBEsol, LDA, RPBE, TASK band edges of the film's bulk crystal in VASP (16 atoms): 119 s on 32 vCPUs (AMD EPYC).", "HSE06 band edges of the film's bulk crystal in VASP (16 atoms): 1,373 s on 32 vCPUs (AMD EPYC).", "r²SCAN+rVV10 Berry phases and PBEsol optical permittivity of the film's bulk crystal in VASP (16 atoms): 1,141 s on 32 vCPUs (AMD EPYC).", "r²SCAN+rVV10 relaxation of an electrode's bulk crystal in VASP (2 atoms): 401 s on 16 vCPUs (AMD EPYC).", "search for an interface's structure with the learned potential PET-MAD, 2 runs (48 atoms): 175 to 265 s each on 32 vCPUs (AMD EPYC).", "first relaxation of a capacitor with the learned potential PET-MAD, 3 runs (64 to 80 atoms): 14 to 22 s each on 8 vCPUs (AMD EPYC).", "r²SCAN+rVV10 relaxation of a capacitor in VASP, with steps from PET-MAD, 3 runs (64 to 80 atoms): 523 to 1,409 s each on 32 vCPUs (AMD EPYC, Intel Xeon).", "r²SCAN+rVV10 single point of a capacitor in VASP, with Bader charges by critic2 (80 atoms): 278 s on 32 vCPUs (AMD EPYC).", "PBEsol, LDA, RPBE single points of a capacitor in VASP (80 atoms): 258 s on 32 vCPUs (AMD EPYC).", "PBEsol single point of a capacitor in VASP (80 atoms): 351 s on 32 vCPUs (AMD EPYC).", "r²SCAN+rVV10 single point of a capacitor with spin in VASP (80 atoms): 791 s on 32 vCPUs (AMD EPYC).", "TASK single point of a capacitor in VASP (80 atoms): 299 s on 32 vCPUs (Intel Xeon).", "r²SCAN+rVV10 band edges and Berry phase of a crystal that repeats the film's middle in VASP (16 atoms): 141 s on 32 vCPUs (AMD EPYC)."]}